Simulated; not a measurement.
{"formula": "Ba4GdMn3O12", "space_group": "R-3m", "property": "magnetic ordering temperature, exchange couplings and magnons", "method": {"name": "r²SCAN linear response, with a classical Monte Carlo", "program": "The DFT code and UppASD 6.0.2"}, "notes": ["These values belong to the calculated collinear order, which may well not be the real one, and another order would have others.", "The spins are turned slightly, with all the electrons free to relax, and the energy is mapped on E = −Σ J e·e over pairs of unit vectors, so a positive J favours parallel spins.", "In a ferrimagnet the Curie–Weiss temperature describes only the susceptibility far above the transition, and says little about the transition itself.", "The response leaves out the U with which the crystal was relaxed.", "The Curie–Weiss temperature is much rougher than an ordering temperature, and can have the wrong sign where couplings compete.", "A coupling's neighbours are the number of such pairs that an atom of its first site has, on average.", "An element's sites are numbered as they come in the structure.", "The remaining notes are on the crystal's structure and ground state.", "r²SCAN+U can choose the wrong magnetic order, or give one to a crystal that really has none."], "caution": "Some of these results are doubtful; see the notes after them.", "values": {"curie_temperature_K": 52, "mean_field_temperature_K": 92, "curie_weiss_temperature_K": 24, "model_keeps_the_order": true, "magnon_bandwidth_meV": 27, "spin_wave_stiffness_meV_Å2": 39, "exchange_stiffness_pJ_per_m": 0.5, "mean_spins_with_what_they_induce_μB": {"Gd": 6.84, "Mn1": 2.93, "Mn2": 2.57}, "chief_couplings": [{"pair": "Mn1–Mn2", "distance_Å": 2.53, "neighbours": 2, "spins": "opposed", "J_meV": -11.5}, {"pair": "Mn1–Mn2", "distance_Å": 6.35, "neighbours": 12, "spins": "opposed", "J_meV": 0.28}, {"pair": "Gd–Mn2", "distance_Å": 4.04, "neighbours": 6, "spins": "parallel", "J_meV": 3.5}, {"pair": "Mn2–Mn2", "distance_Å": 5.05, "neighbours": 1, "spins": "parallel", "J_meV": -3.7}, {"pair": "Mn2–Mn2", "distance_Å": 5.62, "neighbours": 3, "spins": "parallel", "J_meV": 2.3}, {"pair": "Mn2–Mn2", "distance_Å": 5.82, "neighbours": 6, "spins": "parallel", "J_meV": -0.5}]}, "structure": {"cell": {"a": 5.822, "c": 28.651}, "sites": [["Ba", "6c", 0, 0, 0.1304], ["Ba", "6c", 0, 0, 0.2821], ["Gd", "3a", 0, 0, 0], ["Mn", "3b", 0, 0, 0.5], ["Mn", "6c", 0, 0, 0.4118], ["O", "18h", 0.1461, 0.8539, 0.4582], ["O", "18h", 0.1551, 0.8449, 0.6211]], "relaxed_in": "r²SCAN+U (U = 1.7 eV on Mn)", "starting_structure": "a guess, made by putting other elements into another crystal's structure, and relaxing or resizing it with learned potentials"}, "ground_state": {"method": "r²SCAN+U", "program": "dft", "energy_above_hull_meV_per_atom": 15, "magnetic_order": "ferrimagnetic", "kind_of_order_is_decided_in_this_method": false}, "notes_on_the_results": {"notes": ["An oxide or a halide without a gap is often a false metal, whose couplings can be far from the real crystal's.", "In this calculation it is a metal.", "All of one atom's couplings add up to: Gd +22.0, Mn1 +27.2, Mn2 +22.7 meV. In such a sum each counts as positive where it favours this order. The model fades them out between 12 and 24 Å, and each sum is of the faded ones, though the chief couplings are given whole. Couplings that aren't listed change these sums markedly. In the model, parallel spins lie 11 meV per spin above this order, with the structure held.", "In the model this order is stable against every small turn, so no spiral, canting or other order lies lower.", "The magnons are from linear spin-wave theory without anisotropy. Their stiffness is the geometric mean of three principal values that run from 28 to 76 meV Å². The higher magnons would be broadened by the electrons' spin flips.", "The response is on a k-mesh of 392 points, with a smearing of 0.1 eV.", "A metal's distant couplings converge slowly. In our test on 142 metals of up to 16 atoms, by the force theorem, a k-mesh 1.5 times as fine, with the couplings faded out by 36 Å, changed the mean-field temperature by a median 1%. It changed those stiffnesses and magnon speeds that we would give as values by a median 3%, and one in ten by over 14%, and it reversed the order's stability against small turns in 9 of the metals.", "The remaining notes are on the crystal's structure and ground state.", "The magnetic order is undecided, since the lowest states are too close to rank with confidence.", "The ground state's Fermi level lies about 0.3 eV below a gap of about 2.5 eV, with 1 hole between them for every 20 atoms. A functional without exact exchange, or a high symmetry, can spread out a carrier that the real crystal traps.", "The crystal comes out as a metal with its U, which suits insulators: a U favours moments, and an order of charges or orbitals that would open a gap can be missed."]}, "run_times": {"this_property": ["r²SCAN single point (20 atoms, 64 k-points, spin-polarised, light settings): 61 s on 4 vCPUs (Intel Xeon).", "r²SCAN single point with exchange couplings (20 atoms, 392 k-points, spin-polarised): 12 min on 8 vCPUs (Intel Xeon).", "UppASD, classical Heisenberg Monte Carlo temperature scan with the model's ground state and spin waves (4 spins and 1,603 couplings per cell, supercells of some thousands of spins): 4.8 min on 2 vCPUs (AMD EPYC).", "Together these used 1.9 vCPU-hours."]}}